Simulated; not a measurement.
{"material": "Pd(001) on SiO₂(100) (rutile structure)", "family": "metal films on oxides and halides", "design": {"metal": "Pd(001)", "substrate": "r-SiO2(100)"}, "interface": "Pd(001) on SiO₂(100) (rutile structure)", "metal_structure": "fcc", "model": "A clean film on a clean face, at 0 K. It is strained to a common cell with at least six of its atoms to a layer, and never to a smaller one or a multiple of that, even where the two lattices match, so it usually meets the face at many different sites. The work of adhesion is the work to part them, or twice the metal's surface energy if that is less. The contact angle follows from it by the Young–Dupré equation.", "method": "r²SCAN+rVV10 with PAW at 450 eV, in the DFT code. The learned potential PET-MAD searched for the face's reconstruction and the film's placing, and DFT relaxed the lowest that it found, with the ceramic's lower half held and the film's outer layers rigid. There is no dipole correction. Each material's crystal and surface energy, and an insulator's band edges, were calculated once beforehand, and aren't among this design's timed runs.", "check_against_measurements": {"summary": "The work of adhesion was compared with published wetting, mostly read at second hand (Harding 1970, Ogino 1973, Li 1992, Gladkikh 2015, and others). Nearly all is of liquid drops, whose works were divided by 0.78, the median ratio of the liquids' measured tensions to the calculated surface energies. On 46 pairs, changes were 0.73 J/m² off, against 0.84 for predicting none, but changes of substrate alone were no better than predicting none, and Fe, Co and Ni on silica came out about 1 J/m² too low. So the least change is supported only for a change of metal. A single contact angle, fitted to all pairs, does better, at 0.60. Pairs that reacted in the laboratory were left out, though some are allowed here, such as Ti on MgO. The angle was not scored, and the height and the barrier are unchecked. Three pairs that were found later, on Y₂O₃ and BaTiO₃, were missed by 0.4 to 0.6 J/m², and leave those figures nearly as they are. Only 16 of the listed crystals were compared, so the rest are unchecked, as are films of Sb, Bi and compounds.", "properties": {"work of adhesion": {"bar": "missed, with an error in a change of 0.73 J/m² where at most 0.45 was allowed, and 73% of signs right where 80% were needed", "least_change_taken_as_resolved": "0.8 J/m²"}}, "failed": {"a work of adhesion's change between two substrates": "an error in a change of 0.68 J/m², against a bar of 0.45 and 0.60 for predicting no change"}}, "work_of_adhesion_J_per_m2": 0.51, "work_to_part_J_per_m2": 0.51, "work_to_part_before_sides_relax_J_per_m2": 0.53, "work_to_part_by_PET_MAD_J_per_m2": 0.34, "given_back_as_sides_relax_J_per_m2": {"film": 0.01, "ceramic": 0.02}, "contact_angle_degrees": 139, "metal_surface_energy_J_per_m2": 2.1, "ceramic_surface_energy_mean_of_both_faces_J_per_m2": 1.63, "first_layer_above_highest_ceramic_atom_angstrom": 2.45, "first_layer_to_nearest_ceramic_atom": {"Pd–O": {"least_angstrom": 2.49, "mean_angstrom": 2.84, "film_atoms": 12, "film_atoms_near_the_least": 5, "near_means_within_angstrom": 0.35}, "Pd–Si": {"least_angstrom": 3.4, "mean_angstrom": 3.63, "film_atoms": 12, "film_atoms_near_the_least": 10, "near_means_within_angstrom": 0.35}}, "in_the_top_angstrom_of_a_cell_of_the_bare_face": "1 O and 1 Si", "area_angstrom2": 89.1, "film_principal_strains": [0.0423, -0.0591], "angle_as_laid_between_film_shortest_in_plane_bond_and_face_shortest_repeat_degrees": 21.4, "k_mesh": [3, 3, 1], "electron_barrier_with_HSE06_edges_eV": 2.6, "ceramic_HSE06_gap_on_its_mesh_eV": 7.74, "barrier_range_over_the_middle_atoms_eV": 0.05, "barrier_definition": "The bulk's HSE06 conduction edge, lined up on the electrostatic potential at the slab's middle atoms, less the slab's r²SCAN+rVV10 Fermi level. The range is the span of those atoms' line-ups. That span is between single sites of a thin, relaxed slab, and isn't the mean's error. In 173 test designs the innermost atoms alone moved the mean by at most about 0.25 eV.", "bulk_HSE06_and_r2SCAN_edges_seconds_on_16_CPUs": 4, "crystals": ["SiO₂ is indexed in P42/mnm, with a = 4.175 Å, c = 2.668 Å, as DFT relaxed it. It started from the Crystallography Open Database's entry 9005796, which PET-MAD relaxed first."], "structure_relaxed_by_PET_MAD": {"cell_angstrom": [[-8.351, 0.0, 0.0], [4.175, -10.672, 0.0], [0.0, 0.0, 27.425]], "elements": ["O", "O", "O", "O", "O", "O", "O", "O", "Si", "Si", "Si", "Si", "Si", "Si", "Si", "Si", "O", "O", "O", "O", "O", "O", "O", "O", "O", "O", "O", "O", "O", "O", "O", "O", "Si", "Si", "Si", "Si", "Si", "Si", "Si", "Si", "O", "O", "O", "O", "O", "O", "O", "O", "O", "O", "O", "O", "O", "O", "O", "O", "Si", "Si", "Si", "Si", "Si", "Si", "Si", "Si", "O", "O", "O", "O", "O", "O", "O", "O", "O", "O", "O", "O", "O", "O", "O", "O", "Si", "Si", "Si", "Si", "Si", "Si", "Si", "Si", "O", "O", "O", "O", "O", "O", "O", "O", "Pd", "Pd", "Pd", "Pd", "Pd", "Pd", "Pd", "Pd", "Pd", "Pd", "Pd", "Pd", "Pd", "Pd", "Pd", "Pd", "Pd", "Pd", "Pd", "Pd", "Pd", "Pd", "Pd", "Pd", "Pd", "Pd", "Pd", "Pd", "Pd", "Pd", "Pd", "Pd", "Pd", "Pd", "Pd", "Pd", "Pd", "Pd", "Pd", "Pd", "Pd", "Pd", "Pd", "Pd", "Pd", "Pd", "Pd", "Pd"], "positions_angstrom": [[-3.599, -6.671, 5.5], [0.577, -6.671, 5.5], [-3.599, -4.003, 5.5], [0.577, -4.003, 5.5], [-3.599, -1.336, 5.5], [-7.774, -1.336, 5.5], [0.577, -9.339, 5.5], [-3.599, -9.339, 5.5], [0.1, -8.005, 6.406], [-4.075, -8.005, 6.406], [0.1, -5.337, 6.406], [-4.075, -5.337, 6.406], [0.1, -2.669, 6.406], [-4.075, -2.669, 6.406], [-8.251, -0.002, 6.406], [-4.075, -0.002, 6.406], [-0.924, -6.67, 7.15], [-5.099, -6.67, 7.15], [-0.924, -4.002, 7.15], [-5.099, -4.002, 7.15], [-0.924, -1.334, 7.15], [-5.099, -1.334, 7.15], [3.252, -9.338, 7.15], [-0.924, -9.338, 7.15], [-2.939, -8.004, 7.694], [1.236, -8.004, 7.694], [-2.939, -5.336, 7.694], [1.236, -5.336, 7.694], [-2.939, -2.668, 7.694], [-7.115, -2.668, 7.694], [-2.939, -0.001, 7.694], [-7.115, -0.001, 7.694], [-2.08, -6.67, 8.477], [2.095, -6.67, 8.477], [-2.08, -4.002, 8.477], [-6.256, -4.002, 8.477], [-2.08, -1.334, 8.477], [-6.256, -1.334, 8.477], [2.095, -9.338, 8.477], [-2.08, -9.338, 8.477], [-1.277, -8.004, 9.29], [2.899, -8.004, 9.29], [-1.277, -5.336, 9.29], [-5.452, -5.336, 9.29], [-1.277, -2.668, 9.29], [-5.452, -2.668, 9.29], [-1.277, 0.0, 9.29], [-5.452, 0.0, 9.29], [-3.364, -6.67, 9.804], [0.816, -6.67, 9.804], [-3.363, -4.001, 9.804], [0.815, -4.002, 9.805], [-3.36, -1.334, 9.806], [-7.538, -1.335, 9.804], [0.816, -9.338, 9.805], [-3.364, -9.338, 9.804], [-0.014, -8.004, 10.57], [-4.191, -8.004, 10.571], [-0.014, -5.337, 10.569], [-4.19, -5.336, 10.571], [-0.016, -2.669, 10.57], [-4.189, -2.668, 10.571], [-8.366, -0.001, 10.57], [-4.19, 0.0, 10.57], [-0.876, -6.67, 11.373], [-5.055, -6.669, 11.383], [-0.877, -4.004, 11.376], [-5.054, -3.999, 11.38], [-0.88, -1.334, 11.378], [-5.052, -1.333, 11.376], [3.295, -9.337, 11.38], [-0.876, -9.338, 11.374], [-3.041, -8.003, 11.95], [1.138, -8.002, 11.953], [-3.038, -5.337, 11.946], [1.137, -5.334, 11.956], [-3.038, -2.67, 11.954], [-7.216, -2.665, 11.954], [-3.037, -0.001, 11.957], [-7.216, 0.001, 11.947], [-2.021, -6.674, 12.639], [2.152, -6.663, 12.65], [-2.017, -4.008, 12.645], [-6.2, -3.994, 12.645], [-2.022, -1.342, 12.648], [-6.198, -1.325, 12.638], [2.15, -9.338, 12.642], [-2.018, -9.335, 12.644], [-1.501, -8.005, 13.569], [2.658, -8.003, 13.586], [-1.509, -5.345, 13.573], [-5.69, -5.326, 13.587], [-1.501, -2.675, 13.576], [-5.69, -2.658, 13.579], [-1.511, -0.003, 13.582], [-5.687, 0.003, 13.574], [-7.321, -5.561, 16.033], [-4.872, -4.691, 16.001], [-10.811, -3.752, 16.036], [-6.285, -8.203, 15.983], [-3.836, -7.327, 16.038], [-9.751, -6.449, 16.03], [-5.21, -10.932, 15.968], [-2.815, -9.948, 16.02], [-8.695, -9.161, 16.016], [-8.346, -2.938, 16.009], [-1.766, -12.634, 15.994], [-7.661, -11.794, 16.041], [-9.054, -4.679, 18.004], [-6.628, -3.767, 17.992], [-4.191, -2.902, 17.989], [-8.005, -7.354, 17.986], [-5.577, -6.449, 18.008], [-3.146, -5.546, 17.995], [-6.968, -9.995, 17.984], [-4.532, -9.128, 17.988], [-2.097, -8.216, 18.002], [-5.926, -12.664, 18.003], [-3.496, -11.78, 17.973], [-1.058, -10.904, 17.998], [-7.318, -5.558, 19.979], [-4.882, -4.669, 19.979], [-10.797, -3.779, 19.979], [-6.274, -8.226, 19.979], [-3.838, -7.337, 19.979], [-9.753, -6.447, 19.979], [-5.23, -10.894, 19.979], [-2.794, -10.005, 19.979], [-8.709, -9.115, 19.979], [-8.362, -2.89, 19.979], [-1.75, -12.672, 19.979], [-7.666, -11.783, 19.979], [-9.057, -4.669, 21.925], [-6.622, -3.779, 21.925], [-4.186, -2.89, 21.925], [-8.014, -7.337, 21.925], [-5.578, -6.447, 21.925], [-3.142, -5.558, 21.925], [-6.97, -10.005, 21.925], [-4.534, -9.115, 21.925], [-2.098, -8.226, 21.925], [-5.926, -12.672, 21.925], [-3.49, -11.783, 21.925], [-1.054, -10.894, 21.925]]}, "structure_relaxed_by_DFT": {"cell_angstrom": [[-8.351, 0.0, 0.0], [4.175, -10.672, 0.0], [0.0, 0.0, 27.425]], "elements": ["O", "O", "O", "O", "O", "O", "O", "O", "Si", "Si", "Si", "Si", "Si", "Si", "Si", "Si", "O", "O", "O", "O", "O", "O", "O", "O", "O", "O", "O", "O", "O", "O", "O", "O", "Si", "Si", "Si", "Si", "Si", "Si", "Si", "Si", "O", "O", "O", "O", "O", "O", "O", "O", "O", "O", "O", "O", "O", "O", "O", "O", "Si", "Si", "Si", "Si", "Si", "Si", "Si", "Si", "O", "O", "O", "O", "O", "O", "O", "O", "O", "O", "O", "O", "O", "O", "O", "O", "Si", "Si", "Si", "Si", "Si", "Si", "Si", "Si", "O", "O", "O", "O", "O", "O", "O", "O", "Pd", "Pd", "Pd", "Pd", "Pd", "Pd", "Pd", "Pd", "Pd", "Pd", "Pd", "Pd", "Pd", "Pd", "Pd", "Pd", "Pd", "Pd", "Pd", "Pd", "Pd", "Pd", "Pd", "Pd", "Pd", "Pd", "Pd", "Pd", "Pd", "Pd", "Pd", "Pd", "Pd", "Pd", "Pd", "Pd", "Pd", "Pd", "Pd", "Pd", "Pd", "Pd", "Pd", "Pd", "Pd", "Pd", "Pd", "Pd"], "positions_angstrom": [[-3.599, -6.671, 5.5], [0.577, -6.671, 5.5], [-3.599, -4.003, 5.5], [0.577, -4.003, 5.5], [-3.599, -1.336, 5.5], [-7.774, -1.336, 5.5], [0.577, -9.339, 5.5], [-3.599, -9.339, 5.5], [0.1, -8.005, 6.406], [-4.075, -8.005, 6.406], [0.1, -5.337, 6.406], [-4.075, -5.337, 6.406], [0.1, -2.669, 6.406], [-4.075, -2.669, 6.406], [-8.251, -0.002, 6.406], [-4.075, -0.002, 6.406], [-0.924, -6.67, 7.15], [-5.099, -6.67, 7.15], [-0.924, -4.002, 7.15], [-5.099, -4.002, 7.15], [-0.924, -1.334, 7.15], [-5.099, -1.334, 7.15], [3.252, -9.338, 7.15], [-0.924, -9.338, 7.15], [-2.939, -8.004, 7.694], [1.236, -8.004, 7.694], [-2.939, -5.336, 7.694], [1.236, -5.336, 7.694], [-2.939, -2.668, 7.694], [-7.115, -2.668, 7.694], [-2.939, -0.001, 7.694], [-7.115, -0.001, 7.694], [-2.08, -6.67, 8.477], [2.095, -6.67, 8.477], [-2.08, -4.002, 8.477], [-6.256, -4.002, 8.477], [-2.08, -1.334, 8.477], [-6.256, -1.334, 8.477], [2.095, -9.338, 8.477], [-2.08, -9.338, 8.477], [-1.277, -8.004, 9.29], [2.899, -8.004, 9.29], [-1.277, -5.336, 9.29], [-5.452, -5.336, 9.29], [-1.277, -2.668, 9.29], [-5.452, -2.668, 9.29], [-1.277, 0.0, 9.29], [-5.452, 0.0, 9.29], [-3.36, -6.67, 9.781], [0.817, -6.67, 9.779], [-3.358, -4.001, 9.782], [0.816, -4.002, 9.779], [-3.357, -1.334, 9.782], [-7.536, -1.334, 9.779], [0.817, -9.338, 9.779], [-3.36, -9.338, 9.78], [0.0, -8.004, 10.581], [-4.174, -8.004, 10.584], [0.0, -5.336, 10.58], [-4.173, -5.336, 10.585], [-0.002, -2.668, 10.581], [-4.172, -2.668, 10.584], [-8.351, -0.001, 10.582], [-4.174, 0.001, 10.582], [-0.863, -6.67, 11.349], [-5.039, -6.67, 11.359], [-0.864, -4.004, 11.353], [-5.039, -3.999, 11.356], [-0.866, -1.334, 11.356], [-5.037, -1.334, 11.353], [3.311, -9.337, 11.357], [-0.864, -9.338, 11.351], [-3.022, -8.004, 11.928], [1.156, -8.002, 11.923], [-3.02, -5.336, 11.926], [1.155, -5.335, 11.926], [-3.021, -2.669, 11.934], [-7.195, -2.667, 11.92], [-3.018, 0.002, 11.928], [-7.198, -0.002, 11.923], [-1.995, -6.675, 12.65], [2.174, -6.664, 12.654], [-1.993, -4.008, 12.659], [-6.178, -3.996, 12.649], [-2.0, -1.341, 12.659], [-6.174, -1.328, 12.645], [2.172, -9.338, 12.648], [-1.995, -9.336, 12.657], [-1.452, -8.004, 13.526], [2.693, -8.004, 13.542], [-1.465, -5.346, 13.534], [-5.644, -5.326, 13.535], [-1.45, -2.673, 13.531], [-5.658, -2.661, 13.54], [-1.47, 0.002, 13.54], [-5.642, -0.001, 13.53], [-7.328, -5.556, 16.004], [-4.866, -4.714, 15.995], [-10.821, -3.745, 16.01], [-6.292, -8.185, 15.99], [-3.83, -7.34, 15.995], [-9.752, -6.45, 16.027], [-5.207, -10.946, 15.973], [-2.818, -9.948, 15.988], [-8.687, -9.169, 15.999], [-8.344, -2.943, 15.983], [-1.767, -12.636, 16.001], [-7.663, -11.799, 15.993], [-9.06, -4.672, 17.963], [-6.626, -3.776, 17.951], [-4.193, -2.901, 17.951], [-8.01, -7.352, 17.954], [-5.578, -6.452, 17.97], [-3.146, -5.555, 17.957], [-6.965, -10.006, 17.943], [-4.536, -9.124, 17.947], [-2.098, -8.225, 17.957], [-5.928, -12.669, 17.959], [-3.496, -11.783, 17.942], [-1.057, -10.901, 17.956], [-7.32, -5.561, 19.908], [-4.885, -4.672, 19.908], [-10.8, -3.782, 19.908], [-6.276, -8.229, 19.908], [-3.841, -7.34, 19.908], [-9.756, -6.45, 19.908], [-5.232, -10.897, 19.908], [-2.797, -10.008, 19.908], [-8.712, -9.118, 19.908], [-8.364, -2.893, 19.908], [-1.753, -12.676, 19.908], [-7.668, -11.786, 19.908], [-9.06, -4.672, 21.854], [-6.624, -3.782, 21.854], [-4.189, -2.893, 21.854], [-8.016, -7.34, 21.854], [-5.58, -6.45, 21.854], [-3.145, -5.561, 21.854], [-6.972, -10.008, 21.854], [-4.537, -9.118, 21.854], [-2.101, -8.229, 21.854], [-5.928, -12.676, 21.854], [-3.493, -11.786, 21.854], [-1.057, -10.897, 21.854]]}, "run_times": ["search of a film's placings with PET-MAD (144 atoms): 56 s on 16 vCPUs (AMD EPYC).", "r²SCAN+rVV10 relaxation of a slab, 5 runs (48 to 144 atoms): 81 to 418 s each on 16 vCPUs (AMD EPYC, Intel Xeon).", "r²SCAN+rVV10 levels of a slab (144 atoms): 133 s on 16 vCPUs (Intel Xeon)."]}